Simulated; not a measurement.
{"formula": "Zr3CoGa", "space_group": "C2/m", "property": "electric field gradients and quadrupole couplings", "method": {"name": "r²SCAN", "program": "dft", "known_error": "In our tests on 74 crystals, none a known magnet or with a U, 83 quadrupole couplings lay typically 10% from the measured ones, but small ones can be far off, and in four salts with nearly degenerate d orbitals Fe's Mössbauer splittings were mostly 1.6 to 3 times too large."}, "notes": ["The gradients are for atoms at rest. Vzz is the tensor's principal value of largest size. A coupling is the size of eQVzz/h, for the isotope's tabulated quadrupole moment Q (Stone, IAEA, INDC(NDS)-0833, 2021). A site's number counts its element's sites in the structure's order.", "The gradients are those of the magnetic state, whose order, uneven filling of the orbitals or slight distortion can give a site a gradient or an asymmetry that the structure's symmetry forbids. Where it makes a site's atoms differ, the largest is given. An NQR line leaves out the hyperfine field of that order, which would split it.", "The remaining notes are on the crystal's structure and ground state.", "r²SCAN puts the magnetic metals Cr, Fe and Co too low in energy beside many of their compounds, so one that has been made can seem unstable, most of all where that element is among its competing phases.", "r²SCAN can give a metal moments that are too large, or that the real one lacks, and can choose the wrong order."], "caution": "Some of these results are doubtful; see the notes after them.", "structure": {"cell": {"a": 9.368, "b": 5.935, "c": 7.593, "beta": 114.09}, "sites": [["Zr", "4i", 0.0122, 0, 0.2225], ["Zr", "4i", 0.293, 0, 0.6663], ["Zr", "4i", 0.3054, 0, 0.1317], ["Co", "4g", 0, 0.3098, 0], ["Ga", "4h", 0, 0.2892, 0.5]], "relaxed_in": "r²SCAN", "starting_structure": "a calculated one from the Alexandria database"}, "values": {"sites": {"Zr1": {"Vzz_1e21_V_per_m2": 6.94, "asymmetry": 0.54, "isotope": "91Zr", "quadrupole_coupling_size_MHz": 29.5, "highest_NQR_line_MHz": 8.43}, "Zr2": {"Vzz_1e21_V_per_m2": -2.91, "asymmetry": 0.04, "isotope": "91Zr", "quadrupole_coupling_size_MHz": 12.4, "highest_NQR_line_MHz": 3.71}, "Zr3": {"Vzz_1e21_V_per_m2": 2.78, "asymmetry": 0.23, "isotope": "91Zr", "quadrupole_coupling_size_MHz": 11.8, "highest_NQR_line_MHz": 3.51}, "Co": {"Vzz_1e21_V_per_m2": 3.43, "asymmetry": 0.18, "isotope": "59Co", "quadrupole_coupling_size_MHz": 34.9, "highest_NQR_line_MHz": 7.44}, "Ga": {"Vzz_1e21_V_per_m2": -1.13, "asymmetry": 0.95, "Vzz_axis": "at 90° to its shortest bond (to Ga)", "isotope": "69Ga", "quadrupole_coupling_size_MHz": 4.67, "highest_NQR_line_MHz": 2.66}}}, "ground_state": {"method": "r²SCAN", "program": "dft", "energy_above_hull_meV_per_atom": 147, "magnetic_order": "antiferromagnetic", "kind_of_order_is_decided_in_this_method": false}, "notes_on_the_results": {"notes": ["By Löwdin's projections, Ga's p orbital along the axis of Vzz holds 0.90 electrons, and the two across it 0.87 each on average. These counts move charge from anions to cations, so they compare only between sites with like neighbours, and to about 0.03 electron. In our tests an imbalance of under 0.2 electron followed the gradient poorly.", "At Zr1, Zr2, Zr3 and Co, a coarser mesh of k-points may change the gradient by up to a quarter, or by 0.04 × 10²¹ V/m² where it is small.", "Where the asymmetry is near 1, Vzz's sign and axis say little.", "The remaining notes are on the crystal's structure and ground state.", "The magnetic order is undecided, since the lowest states are too close to rank with confidence."]}, "run_times": {"this_property": ["r²SCAN single point with electric field gradients, 2 runs (20 atoms, spin-polarised): 3.7 min (270 k-points) and 4.2 min (490 k-points) on 16 vCPUs.", "r²SCAN single point (20 atoms, 270 k-points, spin-polarised): 4.7 min on 16 vCPUs (Intel Xeon).", "Together these used 3.4 vCPU-hours."]}}